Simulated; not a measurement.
{"formula": "Ag3NiBr2F6", "space_group": "C2/m", "property": "Bader charges", "method": {"name": "r²SCAN+U (U = 2.4 eV on Ni), with Bader's analysis of the density", "program": "our DFT code", "known_error": "In our tests on over 100 crystals, our DFT code's and VASP's mean charges of an element differed by 0.01 e in the median, and by about 0.3 e at most, in perchlorates, where our DFT code's match a calculation with all the electrons."}, "notes": ["Sites are numbered by element in the order of the structure's list, and are given only where an element's atoms differ by 0.05 e or more.", "A Bader charge is not an oxidation state: in a salt it's usually smaller, and in an alloy it also counts how the atoms share the space.", "Our own script averages the atoms' charges, and gives any maximum of the density on a bond between two like atoms of a non-metal or metalloid to those atoms.", "Electrons between the atoms, as in an electride, count as an atom's unless the density has a maximum there.", "The remaining notes are on the crystal's structure and ground state.", "r²SCAN+U can choose the wrong magnetic order, or give one to a crystal that really has none."], "caution": "The crystal's structure or ground state is in some doubt; see the notes after the results.", "values": {"mean_charges_e": {"Ag": 0.89, "Ni": 1.7, "Br": -0.21, "F": -0.66}, "charges_of_unlike_sites_e": {"Ag1": 0.83, "Ag2": 0.92}, "mean_basin_volumes_Å3": {"Ag": 17.4, "Ni": 7.4, "Br": 27.3, "F": 13.9}}, "structure": {"cell": {"a": 11.904, "b": 6.303, "c": 5.314, "beta": 96.06}, "sites": [["Ag", "2a", 0, 0, 0], ["Ag", "4f", 0.25, 0.25, 0.5], ["Ni", "2d", 0, 0.5, 0.5], ["Br", "4i", 0.1975, 0, 0.851], ["F", "4i", 0.3799, 0, 0.2704], ["F", "8j", 0.0764, 0.2755, 0.3255]], "relaxed_in": "r²SCAN+U (U = 2.4 eV on Ni)", "starting_structure": "a calculated one from the Alexandria database"}, "ground_state": {"method": "r²SCAN+U", "program": "our DFT code", "energy_above_hull_meV_per_atom": 113, "magnetic_order": "antiferromagnetic"}, "notes_on_the_results": {"notes": ["The remaining notes are on the crystal's structure and ground state.", "The crystal comes out as a metal with its U, which suits insulators: a U favours moments, and an order of charges or orbitals that would open a gap can be missed."]}, "run_times": {"this_property": ["Our DFT code, r²SCAN+U single point with Bader charges (24 atoms, 242 k-points, spin-polarised): 3.2 min on 16 vCPUs (Intel Xeon)."]}}